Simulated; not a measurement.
{"material": "amorphous Hf₅₂La₃₇Al₁₁ oxide", "nominal_atomic_percent": {"Al": 3.99, "Hf": 18.84, "La": 13.41, "O": 63.77}, "how_its_cells_were_made": "The learned potential PET-MAD-S 1.6 cooled 6 melts of about 101 atoms (starting temperature 4200 to 4500 K) at 93 to 98 K/ps, with its pressure corrected to DFT's, to 45% of their starting temperature, and then to 300 K in a few ps. VASP, in r²SCAN+rVV10 without spin, then relaxed each glass's atoms and volume at 0 K. Springs kept the hot anions from pairing. So fast a quench leaves more disorder than a real glass has, and the composition may really crystallise or unmix.", "cell": "Number 6 of 6. One cell's values scatter about the glass's.", "atoms_in_the_cell": {"Al": 4, "Hf": 19, "La": 14, "O": 65}, "structure": {"method": "A learned potential's quench, last relaxed in r²SCAN+rVV10 by our DFT code.", "cubic_cell_side_angstrom": 11.29, "positions_angstrom": {"Al": [[3.5, 1.86, 2.05], [6.96, 5.24, 4.07], [7.86, 10.0, 8.88], [4.41, 8.27, 4.64]], "Hf": [[8.02, 5.18, 6.86], [6.19, 10.93, 3.45], [9.24, 5.94, 2.49], [2.27, 10.73, 10.03], [10.8, 1.98, 8.11], [8.01, 8.08, 5.01], [1.6, 2.28, 4.89], [4.31, 5.19, 8.14], [0.73, 0.39, 2.41], [10.0, 7.81, 7.61], [4.93, 6.12, 2.17], [9.11, 9.95, 2.4], [2.93, 6.18, 10.81], [7.85, 0.28, 6.06], [3.22, 9.25, 1.59], [5.93, 3.65, 11.06], [3.56, 5.19, 5.02], [7.75, 2.21, 8.82], [3.16, 10.83, 4.5]], "La": [[4.58, 0.66, 7.71], [11.21, 7.84, 11.11], [5.43, 2.47, 4.86], [5.83, 0.46, 0.05], [10.17, 11.17, 10.57], [1.13, 4.42, 2.24], [0.29, 8.2, 4.34], [9.84, 4.6, 10.4], [8.83, 2.41, 2.38], [0.67, 5.04, 7.18], [2.25, 2.94, 10.39], [2.46, 8.18, 7.84], [7.11, 7.88, 0.48], [5.81, 8.04, 7.81]], "O": [[2.08, 9.21, 3.23], [7.56, 3.98, 9.9], [6.24, 5.6, 7.87], [0.53, 2.65, 6.51], [8.36, 6.09, 4.84], [9.72, 8.79, 5.79], [2.86, 0.19, 2.48], [9.93, 5.85, 6.87], [9.38, 9.23, 0.59], [0.64, 0.73, 9.19], [6.79, 8.92, 9.77], [3.78, 6.5, 6.52], [4.26, 7.04, 9.32], [7.97, 4.4, 2.94], [4.02, 3.89, 6.56], [5.98, 8.09, 5.36], [9.49, 9.38, 8.88], [3.13, 2.89, 3.53], [6.73, 1.65, 6.99], [1.06, 10.65, 0.53], [3.71, 6.88, 3.81], [9.1, 8.03, 3.13], [1.07, 9.19, 9.42], [5.82, 2.09, 9.52], [3.29, 9.19, 5.69], [2.27, 7.91, 0.36], [3.33, 5.24, 1.29], [3.8, 10.46, 0.11], [0.3, 3.61, 9.03], [9.59, 2.08, 9.82], [10.48, 6.69, 9.29], [9.31, 0.82, 7.24], [8.91, 3.53, 7.67], [4.76, 7.9, 1.27], [9.95, 0.49, 1.58], [7.9, 10.09, 4.32], [4.19, 4.39, 10.0], [1.68, 4.62, 4.88], [11.16, 6.3, 2.98], [5.34, 11.24, 5.27], [7.12, 2.32, 0.78], [9.05, 6.51, 0.61], [1.29, 0.28, 4.5], [4.37, 2.43, 0.59], [0.22, 2.26, 3.36], [2.3, 5.66, 8.76], [10.15, 4.22, 1.5], [5.18, 1.17, 2.71], [1.08, 5.44, 11.21], [3.2, 1.16, 9.45], [6.93, 4.18, 5.52], [1.78, 2.16, 1.21], [10.9, 10.12, 3.2], [0.58, 7.58, 6.72], [7.99, 7.42, 7.13], [7.07, 10.17, 7.3], [7.51, 1.27, 4.23], [5.19, 4.74, 3.79], [7.09, 10.3, 1.7], [7.75, 0.24, 9.72], [3.22, 1.24, 5.76], [6.05, 5.49, 0.61], [3.66, 10.02, 8.59], [6.78, 6.71, 2.94], [4.62, 9.57, 3.35]]}}, "density": {"method": "The volume that VASP's r²SCAN+rVV10 gave after the learned potential's quench.", "known_error": "It was 4% from the measured density (root mean square) in 45 oxide glasses and dense films.", "g_per_cm3": 7.48}, "thermal_conductivity": {"method": "Calculated by the harmonic theory of Allen and Feldman, in r²SCAN+rVV10 without spin, by our plane-wave PAW DFT code. That relaxed the cell's atoms again at its volume, to 0.003 eV/Å, and found its force constants by perturbation theory, at 500 eV and Γ. They were interpolated to 4×4×4 wavevectors, with the long-ranged forces of the Born charges. A mode's diffusivity sums its couplings to the others by the heat flux, and we gave that sum's delta function a Gaussian's standard deviation of 1 meV, which is four spacings of the lower half of the modes. The modes have Bose–Einstein statistics, and the structure is frozen at every temperature. Anharmonicity, the long free paths of sound waves, any electrons' heat and a film's interfaces are left out.", "known_error": "It usually reads low, and it failed its check on films. For about 55 bulk oxide glasses at room temperature, it gave a median 0.8 of the measured value, and 0.65 to 1.1 for eight in ten. About a quarter of those were measured as diffusivities, which we multiplied by our own heat capacities. For 19 oxide and nitride films the median was 0.8 too, but that range was 0.5 to 1.6, and it predicted the changes between one laboratory's films no better than assuming none. In–Zn and In–Ga–Zn oxides read 0.45 to 0.75, and no oxide of Hf or Zr could be checked. Other temperatures are nearly unchecked, and the cold values can be much lower still, as Si₃N₄'s was at 100 K.", "at_300_k_w_per_m_k": 0.756, "along_x_y_and_z_at_300_k_w_per_m_k": [0.764, 0.759, 0.744], "by_temperature_w_per_m_k": {"100 K": 0.394, "150 K": 0.531, "200 K": 0.633, "250 K": 0.705, "300 K": 0.756, "400 K": 0.818, "500 K": 0.852, "600 K": 0.873}}, "dielectric_response": {"method": "Perturbation theory in r²SCAN+rVV10 by our DFT code, on a shifted 2×2×2 mesh, with the ions' part from the harmonic modes at Γ. One soft mode can dominate that part in a cell.", "known_error": "These weren't themselves checked against measurements. In 356 oxide cells both constants were a median 2% above those of a method in VASP, whose static constant erred by about 25% against measured oxides. That one was 1.6 to 1.8 times too high for five of nine films with much La or Zr, and only 0.4 to 0.6 of the four highest measured constants, those of Nb₂O₅, SrTa₂O₆, LaLuO₃ and a bismuth borate.", "electronic_dielectric_constant": 4.09, "static_dielectric_constant": 20.2, "mean_born_charges_e": {"Al": 2.85, "Hf": 4.74, "La": 4.2, "O": -2.46}}, "run_times": ["r²SCAN+rVV10 relaxation, perturbation theory with a field and Allen–Feldman sums in our DFT code (102 atoms): 889 s on 16 vCPUs (AMD EPYC)."]}